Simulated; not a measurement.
{"step": "MoO2(CH3)Br* + H* → MoO2Br* + CH4*", "face": "Mo(321)", "about": "Part of a network of reactions for the thermal atomic layer deposition of Mo on itself. The slab was cut from the crystal at rev-vdW-DF2's lattice (a = 3.149 Å), and is 8.2 Å thick, with its lowest 45% of atoms held. It has narrow (110) terraces, between close-packed steps. In rev-vdW-DF2's tests of this slab with Cl, CO and an adatom, a finer k-mesh than the energies' moved an energy of adsorption by up to 0.02 eV (0.9%), a wider cell (where the site was the same) by 0.010 eV (0.5%), and more held layers by 0.007 eV (0.4%), where the percentages are of those energies' mean size.", "method": "Plane-wave PAW DFT in our DFT code. rev-vdW-DF2 made the structures and vibrations, from starts that learned potentials proposed, and r²SCAN+rVV10, optB88-vdW and RPBE are single points on those structures. optB88-vdW is close kin to rev-vdW-DF2, so their agreement shows little, and RPBE has no dispersion, so it binds large fragments too weakly. A star marks what is adsorbed. Each fragment is alone in its cell on a clean face, where a film that grows is crowded and rough. Energies are electronic, with no zero-point energy unless they say so. The slab is Mo66, with its lowest 30 atoms held, in a cell of 1.11 nm² by 25 Å, with a dipole correction. Its k-mesh is 2×2 shifted for structures and 3×3 for energies, which are extrapolated from a Gaussian smearing of 0.2 eV. Each energy had a search for lower electronic states. rev-vdW-DF2's also tested for a magnet, and the other methods have spin only where it found one. Wavenumbers are with the slab held still, so by the reduced mass the stretch of a bond to one of its atoms is too low, by up to about half where that atom is much the lighter. Reactants and products are each at their lowest found, and apart, from runs that aren't among those timed here. Atoms count as bonded within 1.22 times the sum of their covalent radii plus 0.1 Å, and hollows of different stacking aren't told apart.", "search": "The learned potential PET-MAD began 36 scans and 80 guesses with the bonds half made, and refined the lowest. Another learned potential climbed from 32 copies of the lowest tops. DFT tried 2 of the lowest paths, and a lower one may exist. Moves between sites and conformers are taken to be faster than the step. One calculator jumped between all these structures, which is the likely cause of any warning on its trajectory's energy.", "known_errors": ["Against 15 barriers of small molecules on Ru, Rh, Ir and NiAl, derived from measurements (three are those of functionals that match molecular beams, one of them RPBE), the mean absolute error was 0.41 eV (46% of the mean size) in rev-vdW-DF2, 0.50 (55%) in r²SCAN+rVV10, 0.35 (39%) in optB88-vdW and 0.16 (18%) in RPBE. On average rev-vdW-DF2 put the 7 from the gas 0.56 eV (77%) too low, the 5 splittings on the surface 0.29 eV (31%) too low and the 3 recombinations 0.28 eV (22%) too high. In rev-vdW-DF2, 29 differences between them of over 0.2 eV (0.87 on average) were 58% off, and 86% had the right sign. So rev-vdW-DF2 missed our pass mark (0.2 eV and 25%, with differences under 50% off and 85% right in sign). RPBE met it. Trends between faces are barely tested. No measured case had a halogen, a precursor or a large ligand, or was on Mo or a silicide.", "In all 26 whole reactions that were checked against tabulated enthalpies (of metal halides, carbonyls and RuO₄), all four methods put the way from the gaseous precursor to the film too far uphill, by a mean 1.6 to 1.9 eV a molecule (47% to 57% of the mean size). Their spread doesn't show this error, and how it's shared among the steps is unknown.", "A random 162 steps were searched again on PET-MAD alone, about three times as hard and from another seed. In rev-vdW-DF2 its top was over 0.1 eV lower (about 14% of a typical barrier) in 24, and that much higher in 11. Only 10 of the lower ones were converged saddles that lead to the products, and those were at most 0.5 eV lower.", "As a test of the program alone, VASP made r²SCAN+rVV10 single points on the same structures for 1099 steps of smaller fragments without spin. Its barriers differed from our DFT code's by a mean 0.004 eV (0.6% of their mean size), and by at most 0.03."], "outcome": "On the lowest proposed path DFT couldn't converge this step's saddle, so the barrier is only an estimate, which may be too high or too low. The top is no stationary point: DFT relaxed it with its reacting coordinates held where PET-MAD's path was highest, and with springs on any other bond within the adsorbate that was about to part. ", "reaction_energy_eV": {"rev-vdW-DF2": 0.18, "r²SCAN+rVV10": 0.31, "optB88-vdW": 0.1, "RPBE": -0.07, "range": "0.38 eV, 230% of their mean size (0.21 eV without RPBE)", "signs": "differ, but only by RPBE's"}, "in_rev-vdW-DF2": {"apart": {"MoO2(CH3)Br*": "Mo to 6 Mo; Br to 1 Mo; C to 1 Mo; H to 1 Mo; O to 3 Mo; O to 2 Mo", "H*": "H to 2 Mo", "MoO2Br*": "Mo to 6 Mo; Br to 1 Mo; O to 3 Mo; O to 2 Mo", "CH4*": "no bond to the slab"}, "at_the_top": {"bonds_to_the_slab_Å": {"Mo1–Mo(s)": [2.46, 2.55, 2.67, 3.0, 3.36, 3.4], "Br2–Mo(s)": [2.69, 2.69], "C3–Mo(s)": [2.39, 2.4, 2.46], "H4–Mo(s)": [2.05], "O7–Mo(s)": [1.97, 2.19], "O8–Mo(s)": [2.08, 2.1, 2.29], "H9–Mo(s)": [1.89, 2.02, 2.13]}, "own_bonds_Å": {"Mo1–Br2": 2.86, "C3–H4": 1.17, "C3–H5": 1.1, "C3–H6": 1.14, "Mo1–O7": 2.04, "Mo1–O8": 2.06}, "bader_charge_e": -2.6, "bader_charges_e": {"Mo1": 0.77, "Br2": -0.49, "C3": -0.47, "H4": -0.05, "H5": 0.08, "H6": 0.0, "O7": -1.09, "O8": -1.13, "H9": -0.21}, "work_function_eV": {"clean": 4.45, "with_it": 4.35}, "d_band_centre_of_the_bonded_atoms_when_clean_eV": -0.19, "largest_move_of_a_slab_atom_Å": 0.26, "wavenumbers_cm-1": "541i 62 100 118 143 157 184 193 218 244 247 296 422 439 443 481 505 528 819 922 1175 1269 1362 1409 2189 2506 2954"}}, "run_times": ["a search for a fragment's poses with the learned potential PET-MAD (74 atoms): 456 s on 16 vCPUs (AMD EPYC).", "a search for a step's saddles with the learned potential PET-MAD (75 atoms): 3,832 s on 16 vCPUs (Intel Xeon).", "rev-vdW-DF2 search for a saddle and its ends in our DFT code, with the learned potential PET-MAD choosing the steps (75 atoms): 4,647 s on 16 vCPUs (AMD EPYC).", "rev-vdW-DF2 relaxation of a slab in our DFT code (66 atoms): 29 s on 16 vCPUs (AMD EPYC).", "rev-vdW-DF2 single point on a slab in our DFT code, with a search for lower electronic states, 3 runs (66 to 75 atoms): 16 to 349 s each on 16 vCPUs (AMD EPYC).", "r²SCAN+rVV10 single point on a slab in our DFT code, with a search for lower electronic states, 2 runs (66 to 75 atoms): 117 to 158 s each on 16 vCPUs (AMD EPYC).", "optB88-vdW single point on a slab in our DFT code, with a search for lower electronic states, 2 runs (66 to 75 atoms): 36 to 59 s each on 16 vCPUs (AMD EPYC).", "RPBE single point on a slab in our DFT code, with a search for lower electronic states, 2 runs (66 to 75 atoms): 34 to 59 s each on 16 vCPUs (AMD EPYC, Intel Xeon).", "searches for saddles and their ends with a learned potential, and not DFT (75 atoms): 28 s on one shared H100.", "rev-vdW-DF2 force constants of an adsorbate by finite differences in our DFT code, 2 runs (75 atoms): 318 to 585 s each on 16 vCPUs (AMD EPYC, Intel Xeon)."]}